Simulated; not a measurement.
{"formula": "Mg2In9Bi", "space_group": "P4/mmm", "property": "optical response and colour of a metal", "method": {"name": "r²SCAN", "program": "dft", "known_error": "In our tests on 21 metals, its reflectance near 633 nm missed the measured one by 4 percentage points in the median, but by 19 to 28 in copper, TiN and AuAl₂, and in an earlier test by 38 in VN."}, "notes": ["The spectrum is that of independent particles, without local fields or spin–orbit coupling. The free electrons' damping isn't calculated, but taken as 0.1 eV. The transitions between bands are smeared by 0.1 eV, and their lifetimes, which would smooth peaks and dips, are left out.", "A reflectance is a flat surface's at normal incidence, and the colour is that of its mirror reflection in daylight. They and ε are means over polarisations. The film is free-standing and has that mean ε, and the sunlight is AM1.5G. The sphere is far smaller than the wavelength, and a value for a range is a mean over photon energy.", "The lowest plasmon is taken as the first energy at which ε₁ rises through zero with an ε₂ under 2, or under 5 if that zero is sharp. The strongest peak of energy loss can lie far higher. Over 8 eV ε₁ often grazes zero, so the plasmon can be many eV wide, and another zero could have counted. Its energy hasn't been tested against measurement."], "values": {"unscreened_plasma_energy_of_free_electrons_eV": 6.94, "least_unscreened_plasma_energy_over_polarisations_eV": 6.21, "polarisation_of_plasmon_and_onset": "across c", "lowest_plasmon_eV": 11.28, "interband_onset_eV": null, "reflectance_percent": {"450 nm": 89, "550 nm": 89, "633 nm": 88, "650 nm": 88}, "permittivity_at_633_nm": {"ε1": -41, "ε2": 20}, "interband_ε2": {"0.5 eV": 228, "0.75 eV": 113, "1 eV": 85, "1.25 eV": 60, "1.5 eV": 38, "2 eV": 18, "3 eV": 5.3, "5 eV": 1.2}, "plasmonic_quality_−ε1/ε2_at_633_nm": 2.0, "colour_CIELAB": {"L*": 95, "a*": -1, "b*": 0, "C*": 1}, "sunlight_absorbed_by_an_opaque_piece_percent": 12, "daylight_through_a_10_nm_film_percent": 13, "width_of_hyperbolic_range_eV": 0.0, "absorption_of_a_small_sphere_in_water_um2_per_um3": {"400 to 700 nm": 4.1, "700 to 1350 nm": 1.1}, "mean_interband_ε2_from_800_to_2500_nm": 93}, "structure": {"cell": {"a": 4.537, "c": 14.927}, "sites": [["Mg", "2g", 0, 0, 0.3421], ["In", "1c", 0.5, 0.5, 0], ["In", "2e", 0, 0.5, 0.5], ["In", "2h", 0.5, 0.5, 0.3426], ["In", "4i", 0, 0.5, 0.182], ["Bi", "1a", 0, 0, 0]], "relaxed_in": "r²SCAN", "starting_structure": "a calculated one from the Alexandria database"}, "ground_state": {"method": "r²SCAN", "program": "dft", "energy_above_hull_meV_per_atom": 78, "magnetic_order": "none"}, "notes_on_the_results": {"notes": ["The free electrons' plasma energy is 6.94 eV (7.3 across c and 6.2 along c). The plasmon is given for light polarised across c, where the crystal conducts best. With the transitions between bands, the lowest plasmon lies at 11.28 eV, where that polarisation's ε₁ rises through zero and ε₂, with the free electrons' part, is 0.12.", "For light polarised across c, the ε₂ of the transitions between bands is already over 1 at 0.3 eV, the lowest energy that is looked at, so no onset is given. A clear window, in which it stays under 1 just above the plasmon, is looked for only where the plasmon lies under 5 eV.", "At 633 nm, depending on the polarisation, it reflects 87% across c and 89% along c, a contrast of 3 points by the unrounded values.", "The absorption of a small sphere of it in water has no strong, clear peak between 0.5 and 5 eV, but rises to 85 μm² per μm³ by 5 eV. The sphere's plasmon needs ε₁ near −3.5 and a small ε₂."]}, "run_times": {"this_property": ["r²SCAN single point with independent-particle optics (12 atoms, 196 k-points, 98-point k-mesh for the optics, 165 bands, k·p interpolation between the k-points): 1.7 min on 4 vCPUs (AMD EPYC)."]}}